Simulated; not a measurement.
{"formula": "KCeCr2O8", "space_group": "P-3m1", "property": "Bader charges", "method": {"name": "r²SCAN+U (U = 1 eV on Ce and 1 eV on Cr), with Bader's analysis of the density", "program": "our DFT code", "known_error": "In our tests on over 100 crystals, our DFT code's and VASP's mean charges of an element differed by 0.01 e in the median, and by about 0.3 e at most, in perchlorates, where our DFT code's match a calculation with all the electrons."}, "notes": ["Sites are numbered by element in the order of the structure's list, and are given only where an element's atoms differ by 0.05 e or more.", "A Bader charge is not an oxidation state: in a salt it's usually smaller, and in an alloy it also counts how the atoms share the space.", "Our own script averages the atoms' charges, and gives any maximum of the density on a bond between two like atoms of a non-metal or metalloid to those atoms.", "The remaining notes are on the crystal's structure and ground state.", "In our tests on UO₂, CeO₂ and CeF₃, the gap in r²SCAN+U was about 1 to 3 eV too narrow (against the measured gaps in Chen and Kaltsoyannis, J. Phys. Chem. C 126, 11426, 2022; Lukens et al., Chemical Science, 2023; and Itoh et al., Journal of Luminescence, 2009).", "r²SCAN+U can choose the wrong magnetic order, or give one to a crystal that really has none."], "caution": "The crystal's structure or ground state is in some doubt; see the notes after the results.", "values": {"mean_charges_e": {"K": 0.9, "Ce": 2.28, "Cr": 2.22, "O": -0.95}, "charges_of_unlike_sites_e": {"O1": -0.78, "O2": -1.01}, "mean_basin_volumes_Å3": {"K": 20.4, "Ce": 19.2, "Cr": 7.3, "O": 19.1}}, "structure": {"cell": {"a": 5.796, "c": 7.617}, "sites": [["K", "1a", 0, 0, 0], ["Ce", "1b", 0, 0, 0.5], ["Cr", "2d", "1/3", "2/3", 0.2241], ["O", "2d", "1/3", "2/3", 0.0152], ["O", "6i", 0.1778, 0.8222, 0.2966]], "relaxed_in": "r²SCAN+U (U = 1 eV on Ce and 1 eV on Cr)", "starting_structure": "a calculated one from the Alexandria database"}, "ground_state": {"method": "r²SCAN+U", "program": "our DFT code", "energy_above_hull_meV_per_atom": 63, "magnetic_order": "ferromagnetic", "kind_of_order_is_decided_in_this_method": false}, "notes_on_the_results": {"notes": ["The basins leave out 7% of the cell, where the density is under 0.001 electrons per bohr³.", "The remaining notes are on the crystal's structure and ground state.", "The magnetic order is undecided, since the lowest states are too close to rank with confidence."]}, "run_times": {"this_property": ["Our DFT code, r²SCAN+U single point with Bader charges (12 atoms, 192 k-points, spin-polarised): 34 s on 16 vCPUs (Intel Xeon)."]}}